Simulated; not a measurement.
{"formula": "Tl3Pu2Br8", "space_group": "C2/m", "property": "band gap", "method": {"name": "HSE06, without phonons or spin–orbit coupling", "program": "dft"}, "notes": ["HSE06 exaggerates a metal's splitting of the spins, and can make a half-metal of one that really has no such gap, or no moments.", "The calculation keeps the crystal's symmetry, so it could miss a gap that needs orbitals or charges to order, or atoms to pair.", "The remaining notes are on the crystal's structure and ground state.", "A partly filled 5f shell has several states in r²SCAN, and a calculation can end in one that is up to 0.1 eV per atom above the lowest, with another gap and another ranking of the magnetic orders. In our tests, r²SCAN's volumes for metals with moments on plutonium ran from 6% too small to 10% too large.", "The ground state's moments on plutonium are the spins alone, without the orbital moments that spin–orbit coupling brings. The real moments on plutonium, and their order, may be quite different, and in many such metals they vanish.", "DFT can miss strong correlation in the 5f bands of plutonium, so the real states at the Fermi level may be quite different.", "Without a U, r²SCAN+rVV10 can turn an insulating oxide or halide with moments into a metal.", "r²SCAN+rVV10 can give a metal moments that are too large, or that the real one lacks, and can choose the wrong order."], "caution": "Some of these results are doubtful; see the notes after them.", "structure": {"cell": {"a": 16.618, "b": 9.023, "c": 6.667, "beta": 110.17}, "sites": [["Tl", "2a", 0, 0, 0], ["Tl", "4h", 0, 0.2702, 0.5], ["Pu", "4i", 0.2505, 0, 0.5032], ["Br", "4i", 0.1317, 0, 0.7363], ["Br", "4i", 0.354, 0, 0.236], ["Br", "8j", 0.145, 0.2497, 0.2489]], "relaxed_in": "r²SCAN+rVV10", "starting_structure": "a calculated one from the Alexandria database"}, "values": {"band_gap_eV": 0.0, "gap_of_one_spin_eV": 3.81}, "ground_state": {"method": "r²SCAN+rVV10", "program": "dft", "energy_above_hull_meV_per_atom": 100, "band_gap_eV": 0.0, "band_gap_with_spin_orbit_eV": 0.0, "magnetic_order": "ferromagnetic", "kind_of_order_is_decided_in_this_method": false}, "notes_on_the_results": {"notes": ["The bands touch, cross or nearly do, so any gap is under 0.05 eV.", "The band edges aren't followed once the gap has closed, so how far the bands overlap or have crossed is unknown.", "It is a half-metal in HSE06: the minority spin has a gap of 3.81 eV, with the Fermi level about 2.9 eV above the gap's lower edge.", "In r²SCAN+rVV10 it is a half-metal too.", "The remaining notes are on the crystal's structure and ground state.", "The magnetic order is undecided, since the lowest states are too close to rank with confidence."], "on_the_method": {"known_error": "In our tests HSE06 and r²SCAN disagreed on which magnets are half-metals, as on Co₂MnSi and Co₂FeSi, and we have no test of one spin's gap against measurement."}}, "run_times": {"this_property": ["HSE06 single point with band energies, 2 runs (13 atoms, 32 k-points, bands at 5 k-points, spin-polarised): 7.6 min to 1.7 h each on 32 vCPUs (Intel Xeon).", "PBEsol+U single point, 2 runs (13 atoms, 9 k-points, spin-polarised): 25 to 30 s each on 4 vCPUs (Intel Xeon).", "PBEsol+U search for the lowest filling of the orbitals (13 atoms, 9 k-points, spin-polarised, light settings): 5.1 min on 4 vCPUs (Intel Xeon).", "Together these used 59 vCPU-hours."]}}